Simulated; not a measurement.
{"material": "amorphous SiO₂/largely crystalline HfO₂ with an oxide layer of 75% Be and 25% Ga", "family": "dipole layers between amorphous silica and largely crystalline hafnia", "design": {"dopant": "Ga", "codopant": "Be", "share": 75}, "added_cations_1e14_per_cm2": {"Be": 5.44, "Ga": 1.81}, "method": "Learned potentials made this structure. NEP89 quenched the two films, and PET-MAD relaxed them, and then, with every mass set to 25 u, melted the middle of the stack at 5000 K, held it at 3200 K for 4.5 ps, cooled it to 1400 K in 9 ps and then to 100 K, and relaxed it. r²SCAN at 500 eV (PAW, Γ point, dipole correction) then relaxed it for up to 12 steps, towards 0.12 eV/Å. Atoms tagged 0 stayed where the potentials put them, and those tagged 2 moved as one body. The undoped stacks' and crystalline oxides' values were calculated beforehand in the DFT code, with the same PAW files. A threshold shift is the vacuum step of a blank, which is the same stack with a layer of HfO₂, less this stack's.", "check_against_measurements": "This method missed its check: for six elements, differences between mean shifts were 0.32 V off, where 0.25 was allowed and predicting no change gives 0.44. That supports a large change's direction, and not its size. The other quantities are unchecked. No measured shift was compared for Be. No measured shift was compared for Ga.", "limits": "There is no silicon channel, gate metal or fixed charge, and the layer was put at the interface by hand. The potentials have no explicit long-range electrostatics. PET-MAD's energies favour large dipoles more than r²SCAN's do, so it probably exaggerates differences between layers. The slab's free faces can set its gap. The melt's height is fixed by an assumed volume for each oxide, which the added thickness mostly repeats.", "note": "This is one small glass. Its step scatters from glass to glass by 0.6 to 1.2 V, depending on the layer, so only the mean of many is a prediction. A state's shares are as the DFT code divides it among the atoms, and another division would give other shares.", "zero_of_the_shifts": "The blank only adds HfO₂ to HfO₂, which should shift nothing, yet its vacuum step lies 0.26 ± 0.05 V from that of the stack with no layer, for an unknown cause. So the zero of these shifts is unsure by about that much, and those from the blank were mostly more negative than the measured ones.", "threshold_shift_of_all_cells_V": {"mean": 0.144, "standard_error": 0.078, "cells": 127, "mean_from_the_stack_with_no_layer": 0.412}, "r2SCAN": {"vacuum_step_hafnia_less_silica_eV": 1.278, "slab_gap_eV": 1.553, "highest_filled_state_shares": {"O": 0.95, "Si": 0.0, "Hf": 0.04, "Be": 0.0, "Ga": 0.0}, "lowest_empty_state_shares": {"O": 0.51, "Si": 0.49, "Hf": 0.0, "Be": 0.0, "Ga": 0.0}, "threshold_shift_V": -2.276, "largest_force_left_eV_per_angstrom": 0.198, "dopants": {"Be": {"effective_coordination_number": 3.18, "oxygen_bond_angstrom": 1.574, "share_of_its_oxygens_on_Si": 0.5, "share_of_its_oxygens_on_Hf": 0.67}, "Ga": {"effective_coordination_number": 3.89, "oxygen_bond_angstrom": 1.844, "share_of_its_oxygens_on_Si": 0.29, "share_of_its_oxygens_on_Hf": 0.71}}, "Si_O_Si_bridges": 41, "oxygens_on_one_Si": 12, "O_O_bonds": 0}, "structure_from_the_learned_potentials": {"cell_angstrom": [10.5, 10.5, 28.0], "elements": "O O Si Si Si Si O Si O O O Si O O O O O O O O Si Si Si Si O O O O O O O Si O O O O O O Si O Si O O O Si Si Si Si O O Si Si Si O O O Si O O O O O O Si Si Si O O O O O O Hf O O O Hf O Hf O O Hf Hf O Hf O O O O Hf O Hf Hf O O O O O O O O O O O O O O O O Hf O O Hf Hf O Hf O O O O Hf Hf Hf O Hf Hf Hf Hf O O O O O O Hf O O O O Hf Hf O O Hf Be Be O O Be Be O O Be Be Ga O O O O O Ga", "tags": "01000011111001110101001001000010001001101101101111101111101100010011000011211122222122212221112211222121211111121222211212121221121122211211212111111111111111111", "positions_angstrom": [[1.488, 1.186, 7.017], [3.447, 1.404, 9.908], [5.208, 3.607, 6.361], [2.001, 6.512, 8.582], [0.108, 1.765, 7.711], [2.524, 10.424, 6.791], [9.59, 3.301, 11.336], [9.086, 0.854, 13.363], [4.075, 2.824, 11.892], [8.179, 10.088, 13.682], [6.115, 4.008, 12.963], [10.142, 4.735, 8.011], [2.964, 9.984, 8.31], [7.328, 7.008, 13.926], [4.762, 9.773, 10.345], [9.594, 6.576, 16.969], [0.076, 7.246, 5.217], [1.064, 8.37, 18.016], [6.92, 10.474, 6.229], [6.995, 8.698, 10.874], [5.449, 0.636, 6.563], [6.545, 5.991, 6.502], [4.863, 4.199, 12.002], [3.738, 6.014, 6.226], [5.057, 3.62, 7.977], [5.699, 4.511, 10.549], [7.717, 6.801, 5.746], [5.443, 2.107, 5.884], [2.614, 6.814, 5.393], [1.752, 9.341, 5.859], [2.606, 6.912, 10.038], [5.653, 4.68, 9.04], [9.348, 0.839, 7.202], [1.266, 7.563, 7.585], [6.64, 6.297, 16.516], [9.539, 5.99, 7.19], [3.376, 6.123, 7.811], [4.585, 7.67, 11.692], [9.542, 4.876, 10.934], [9.103, 8.836, 6.332], [5.498, 8.967, 11.506], [0.068, 1.702, 9.344], [10.342, 3.314, 7.231], [9.644, 0.831, 11.787], [7.234, 3.431, 14.045], [9.23, 7.217, 6.146], [2.992, 1.714, 11.431], [6.253, 7.182, 15.18], [3.77, 5.347, 11.99], [9.156, 4.715, 9.327], [10.431, 1.988, 10.958], [4.172, 0.146, 9.188], [3.172, 6.831, 11.598], [8.347, 5.596, 11.824], [0.383, 5.609, 11.337], [10.003, 6.58, 13.701], [8.478, 5.981, 13.412], [7.96, 9.428, 8.426], [1.459, 2.21, 11.492], [9.617, 8.193, 10.206], [6.523, 4.466, 5.935], [3.907, 4.44, 5.798], [3.986, 0.092, 6.043], [8.262, 8.796, 9.886], [1.427, 7.761, 5.969], [8.323, 10.082, 7.0], [4.769, 6.763, 14.655], [2.023, 7.218, 12.628], [5.176, 6.732, 6.035], [1.083, 5.178, 8.622], [6.45, 5.825, 8.153], [5.37, 0.556, 8.182], [7.664, 1.8, 18.671], [4.009, 5.402, 17.035], [7.564, 4.201, 20.961], [3.57, 8.078, 17.152], [6.048, 9.718, 17.43], [9.197, 5.362, 19.134], [7.564, 7.982, 22.34], [0.569, 6.736, 20.758], [4.064, 4.207, 20.97], [5.814, 5.318, 21.244], [4.062, 7.985, 22.345], [1.652, 6.22, 15.865], [5.814, 0.074, 21.252], [0.564, 4.206, 20.97], [9.314, 1.436, 22.732], [9.355, 7.874, 19.207], [2.313, 1.441, 22.74], [4.064, 2.737, 22.364], [5.814, 1.438, 22.73], [0.394, 6.495, 18.592], [7.665, 6.952, 18.508], [5.846, 2.875, 18.826], [2.314, 9.133, 22.776], [2.314, 3.886, 22.783], [2.322, 3.559, 14.813], [1.994, 10.086, 15.279], [9.31, 3.882, 22.782], [0.567, 9.46, 20.96], [4.056, 1.488, 20.777], [5.798, 8.066, 18.721], [2.312, 6.691, 22.723], [5.588, 9.848, 12.901], [7.562, 1.484, 20.775], [9.022, 0.164, 19.147], [2.598, 3.041, 18.771], [5.87, 5.536, 18.994], [4.306, 1.317, 14.582], [5.982, 4.249, 17.295], [7.232, 0.763, 17.021], [4.052, 6.736, 20.759], [9.643, 9.293, 17.789], [0.566, 7.983, 22.344], [5.816, 9.129, 22.772], [2.314, 0.079, 21.257], [7.564, 9.456, 20.953], [4.207, 0.171, 17.207], [9.492, 2.672, 18.965], [4.062, 9.46, 20.96], [2.3, 9.844, 17.284], [0.564, 2.736, 22.364], [4.167, 1.699, 18.625], [9.315, 6.686, 22.712], [0.824, 1.968, 18.61], [9.314, 5.317, 21.244], [2.314, 5.323, 21.248], [4.199, 6.758, 18.656], [5.847, 0.336, 19.171], [5.817, 3.883, 22.782], [7.877, 3.739, 17.518], [2.39, 0.41, 19.093], [5.812, 6.689, 22.71], [0.566, 1.488, 20.777], [7.564, 2.734, 22.36], [2.326, 5.901, 19.065], [0.402, 0.348, 17.412], [9.313, 9.127, 22.77], [4.388, 2.901, 16.81], [2.355, 3.999, 16.8], [9.315, 0.073, 21.253], [1.994, 1.903, 16.629], [7.562, 6.73, 20.756], [2.19, 1.611, 14.674], [0.439, 10.043, 15.056], [0.661, 6.534, 12.499], [8.094, 2.152, 13.582], [0.012, 0.87, 14.249], [6.824, 9.583, 14.05], [5.008, 2.297, 15.525], [0.485, 4.1, 17.592], [6.286, 3.176, 15.333], [9.346, 4.046, 18.165], [4.418, 0.356, 13.383], [0.014, 7.08, 15.488], [8.286, 4.633, 14.293], [6.22, 8.844, 15.325], [10.17, 8.885, 15.635], [7.797, 8.629, 17.365], [3.101, 0.572, 12.568], [3.374, 6.791, 15.787]]}, "structure_after_r2SCAN": {"cell_angstrom": [10.5, 10.5, 28.0], "elements": "O O Si Si Si Si O Si O O O Si O O O O O O O O Si Si Si Si O O O O O O O Si O O O O O O Si O Si O O O Si Si Si Si O O Si Si Si O O O Si O O O O O O Si Si Si O O O O O O Hf O O O Hf O Hf O O Hf Hf O Hf O O O O Hf O Hf Hf O O O O O O O O O O O O O O O O Hf O O Hf Hf O Hf O O O O Hf Hf Hf O Hf Hf Hf Hf O O O O O O Hf O O O O Hf Hf O O Hf Be Be O O Be Be O O Be Be Ga O O O O O Ga", "tags": "01000011111001110101001001000010001001101101101111101111101100010011000011211122222122212221112211222121211111121222211212121221121122211211212111111111111111111", "positions_angstrom": [[1.488, 1.186, 7.017], [3.464, 1.424, 9.856], [5.208, 3.607, 6.361], [2.001, 6.512, 8.582], [0.108, 1.765, 7.711], [2.524, 10.424, 6.791], [9.576, 3.156, 11.266], [9.098, 0.654, 13.293], [4.046, 2.734, 11.906], [8.179, 9.886, 13.553], [6.139, 3.879, 12.86], [10.142, 4.735, 8.011], [2.964, 9.984, 8.31], [7.398, 6.819, 13.775], [4.785, 9.71, 10.278], [9.616, 6.53, 16.772], [0.076, 7.246, 5.217], [1.192, 7.953, 17.752], [6.92, 10.474, 6.229], [6.969, 8.543, 10.794], [5.449, 0.636, 6.563], [6.545, 5.991, 6.502], [4.83, 4.109, 11.993], [3.738, 6.014, 6.226], [5.057, 3.62, 7.977], [5.648, 4.447, 10.53], [7.717, 6.801, 5.746], [5.443, 2.107, 5.884], [2.614, 6.814, 5.393], [1.752, 9.341, 5.859], [2.581, 6.919, 10.024], [5.653, 4.68, 9.04], [9.348, 0.839, 7.202], [1.266, 7.563, 7.585], [6.673, 6.028, 16.316], [9.539, 5.99, 7.19], [3.376, 6.123, 7.811], [4.566, 7.572, 11.603], [9.56, 4.734, 10.877], [9.103, 8.836, 6.332], [5.484, 8.862, 11.435], [0.122, 1.632, 9.322], [10.342, 3.314, 7.231], [9.676, 0.661, 11.708], [7.226, 3.215, 13.921], [9.23, 7.217, 6.146], [2.996, 1.627, 11.396], [6.3, 6.924, 15.002], [3.721, 5.242, 11.91], [9.14, 4.614, 9.279], [10.447, 1.859, 10.942], [4.172, 0.146, 9.188], [3.156, 6.742, 11.574], [8.356, 5.428, 11.731], [0.434, 5.412, 11.263], [10.044, 6.307, 13.576], [8.514, 5.755, 13.323], [7.96, 9.428, 8.426], [1.458, 2.109, 11.509], [9.441, 7.71, 9.909], [6.523, 4.466, 5.935], [3.907, 4.44, 5.798], [3.986, 0.092, 6.043], [8.199, 8.568, 9.774], [1.427, 7.761, 5.969], [8.323, 10.082, 7.0], [4.87, 6.468, 14.372], [2.003, 7.091, 12.601], [5.176, 6.732, 6.035], [1.083, 5.178, 8.622], [6.45, 5.825, 8.153], [5.37, 0.556, 8.182], [7.767, 1.495, 18.409], [4.112, 5.095, 16.765], [7.634, 3.794, 20.7], [3.745, 7.74, 16.845], [6.092, 9.398, 17.24], [9.189, 5.036, 18.88], [7.635, 7.575, 22.079], [0.64, 6.328, 20.498], [4.135, 3.8, 20.71], [5.885, 4.91, 20.984], [4.133, 7.578, 22.085], [1.743, 5.988, 15.583], [5.885, -0.334, 20.992], [0.635, 3.799, 20.71], [9.384, 1.029, 22.472], [9.422, 7.552, 19.03], [2.384, 1.034, 22.479], [4.134, 2.33, 22.103], [5.885, 1.031, 22.47], [0.453, 6.11, 18.358], [7.734, 6.648, 18.331], [5.916, 2.52, 18.606], [2.385, 8.726, 22.516], [2.385, 3.478, 22.523], [2.508, 3.409, 14.691], [2.096, 9.954, 15.091], [9.381, 3.474, 22.521], [0.638, 9.053, 20.7], [4.127, 1.08, 20.516], [5.837, 7.738, 18.53], [2.383, 6.283, 22.463], [5.588, 9.706, 12.83], [7.633, 1.076, 20.514], [9.3, -0.108, 18.846], [2.498, 2.585, 18.568], [5.919, 5.189, 18.762], [4.221, 1.126, 14.421], [6.01, 3.906, 17.104], [7.284, 0.463, 16.799], [4.123, 6.329, 20.499], [9.731, 8.836, 17.505], [0.637, 7.576, 22.084], [5.887, 8.722, 22.511], [2.385, -0.328, 20.997], [7.635, 9.049, 20.693], [4.254, -0.107, 16.97], [9.636, 2.387, 18.536], [4.133, 9.053, 20.7], [2.46, 9.374, 16.998], [0.634, 2.329, 22.104], [4.209, 1.366, 18.422], [9.386, 6.279, 22.452], [0.811, 1.357, 18.36], [9.385, 4.91, 20.984], [2.384, 4.916, 20.988], [4.292, 6.414, 18.412], [5.902, -0.003, 18.934], [5.888, 3.476, 22.522], [7.917, 3.435, 17.244], [2.416, -0.064, 18.798], [5.883, 6.282, 22.45], [0.636, 1.081, 20.517], [7.635, 2.327, 22.1], [2.426, 5.459, 18.738], [0.491, -0.13, 16.939], [9.383, 8.719, 22.509], [4.339, 2.586, 16.68], [2.313, 3.806, 16.737], [9.386, -0.334, 20.993], [1.63, 1.866, 16.404], [7.633, 6.322, 20.496], [2.094, 1.505, 14.536], [0.478, 9.983, 15.226], [0.693, 6.311, 12.45], [8.073, 1.947, 13.42], [-0.016, 0.742, 14.196], [6.827, 9.396, 13.948], [4.914, 2.084, 15.346], [0.447, 4.248, 17.288], [6.234, 2.908, 15.154], [9.412, 3.801, 17.844], [4.343, 0.145, 13.287], [0.139, 6.875, 15.302], [8.293, 4.402, 14.185], [6.229, 8.58, 15.158], [10.246, 8.648, 15.363], [7.824, 8.36, 17.212], [3.126, 0.346, 12.344], [3.481, 6.417, 15.503]]}, "run_times": ["melt and quench of 2 cells with the learned potential PET-MAD, 64 runs (161 atoms): 1,880 to 5,848 s each on 4 vCPUs (AMD EPYC, Intel Xeon).", "r²SCAN relaxation, 127 runs (161 atoms): 128 to 845 s each on 16 vCPUs (AMD EPYC, Intel Xeon).", "HSE06 single point, 4 runs (161 atoms): 317 to 617 s each on 16 vCPUs (AMD EPYC)."]}